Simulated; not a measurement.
{"formula": "Ti2Mn2IrPtAl2", "space_group": "P-4m2", "property": "orbital make-up of the electronic states", "method": {"name": "r²SCAN, with Löwdin's projections of the states", "program": "our DFT code", "known_error": "In our tests on 61 crystals, our DFT code and VASP agreed within 0.05 eV on a centre and 1 point on a share nine times in ten, but another choice of orbitals often changes a share by 10 to 60% of itself, and typically moves a centre by 0.1 eV, or by 0.3 for an early metal's d and 0.7 for a metal's p."}, "notes": ["Our DFT code projects the states on free atoms' orbitals, made orthogonal by Löwdin's method, and our own script averages over energy, so counts and shares are approximate.", "A shell's centre is the mean energy of the middle 80% of its filled states, over all its element's atoms, and its marks are the means around their 10% and 90% points. Its count includes its share of the bonds, so a formally empty shell has one too.", "Energies are from the Fermi level, and states are counted down to −12 eV, or −17 for Ti 3d and Al 3p. A shell may have gaps between its marks, so its centre is a mean and needn't be a level. Weight in a distant band can pull a mark far out, and the centre too.", "Densities of states are of both spins, and are converged to about 5%, except beside narrow peaks and in dips. Those at the Fermi level are averaged over about 0.1 eV, so beside a steep edge they take in its tail.", "The rest of the states lies in shells that aren't named, such as most elements' outer s, or in no orbital, as between the atoms. Most metals' empty p shells aren't projected on, so their neighbours' counts and shares take in part of that weight.", "These states are calculated without spin–orbit coupling, which would split Ir 5d and Pt 5d.", "The remaining notes are on the crystal's structure and ground state.", "r²SCAN can give a metal moments that are too large, or that the real one lacks, and can choose the wrong order."], "values": {"filled_shells": {"Ti 3d": {"electrons_per_atom": 2.9, "centre_eV": -2.66, "lower_mark_eV": -5.6, "upper_mark_eV": -0.7}, "Mn 3d": {"electrons_per_atom": 5.9, "centre_eV": -2.17, "lower_mark_eV": -4.5, "upper_mark_eV": -0.7}, "Ir 5d": {"electrons_per_atom": 8.0, "centre_eV": -4.02, "lower_mark_eV": -5.5, "upper_mark_eV": -2.2}, "Pt 5d": {"electrons_per_atom": 8.9, "centre_eV": -4.63, "lower_mark_eV": -5.9, "upper_mark_eV": -2.8}, "Al 3p": {"electrons_per_atom": 2.6, "centre_eV": -3.86, "lower_mark_eV": -6.6, "upper_mark_eV": -1.3}}, "states_at_the_fermi_level_per_eV_per_atom": 0.38, "mean_states_per_eV_per_atom_in_ranges_from_the_fermi_level": {"−1.5 to 0 eV": 0.72, "−0.3 to 0 eV": 0.46, "0 to 0.3 eV": 0.33, "0 to 1.5 eV": 0.8}, "shares_at_the_fermi_level_percent": {"Mn 3d": 48, "Ti 3d": 28, "Al 3p": 6, "Ir 5d": 5, "Pt 5d": 4, "the rest": 10}, "states_at_the_fermi_level_per_eV_per_atom_of_its_element": {"Ti 3d": 0.41, "Mn 3d": 0.72, "Ir 5d": 0.16, "Pt 5d": 0.11, "Al 3p": 0.09}}, "structure": {"cell": {"a": 4.293, "c": 6.101}, "sites": [["Ti", "2g", 0, 0.5, 0.2337], ["Mn", "1a", 0, 0, 0], ["Mn", "1c", 0.5, 0.5, 0.5], ["Ir", "1b", 0.5, 0.5, 0], ["Pt", "1d", 0, 0, 0.5], ["Al", "2g", 0, 0.5, 0.7594]], "relaxed_in": "r²SCAN", "starting_structure": "a calculated one from the Open Quantum Materials Database"}, "ground_state": {"method": "r²SCAN", "program": "our DFT code", "energy_above_hull_meV_per_atom": 28, "magnetic_order": "antiferromagnetic"}, "repeats": [{"of": "the analysis of the shells", "report": ["Our own script projected VASP's r²SCAN states of our DFT code's structure on free atoms' orbitals, made orthogonal by Löwdin's method, so counts and shares are approximate.", "Filled states per atom, of the shells that this analysis covers, with their centre, and in brackets their mean energies around the 10% and the 90% mark: Ti 3d, 2.9 electrons at −2.66 eV (−5.61 to −0.71); Mn 3d, 5.9 electrons at −2.17 eV (−4.53 to −0.70); Ir 5d, 8.0 electrons at −4.03 eV (−5.53 to −2.21); Pt 5d, 8.9 electrons at −4.63 eV (−5.90 to −2.83); Al 3p, 2.6 electrons at −3.85 eV (−6.61 to −1.25).", "Energies are from the Fermi level, and states are counted down to −12 eV, or −17 for Ti 3d and Al 3p. A shell may have gaps between its marks, and a little weight in a distant band can pull either one far out."]}, {"of": "the analysis of the Fermi level", "report": ["Our own script projected VASP's r²SCAN states of our DFT code's structure on free atoms' orbitals, made orthogonal by Löwdin's method, so counts and shares are approximate.", "States at the Fermi level, per eV and per atom of each element: Ti 3d 0.413, Mn 3d 0.711, Ir 5d 0.161, Pt 5d 0.109 and Al 3p 0.090. So the states there are 28% Ti 3d, 48% Mn 3d, 5% Ir 5d, 4% Pt 5d, 6% Al 3p and 10% in other orbitals.", "All the states, of both spins, per eV and atom: 0.373 at the Fermi level. Below it they average 0.458 over 0.3 eV and 0.718 over 1.5 eV, and above it 0.323 and 0.798.", "Within 1.5 eV of the Fermi level, and averaged over about 0.1 eV, that density is highest (1.33) at +1.15 eV. It is lowest (0.21) at −0.45 eV."]}], "notes_on_the_results": {"notes": ["Within 1.5 eV of the Fermi level the density of states, per eV and atom and averaged over about 0.1 eV, is highest (1.33) at +1.15 eV. Within 1.5 eV of the Fermi level it is lowest (0.21) at −0.45 eV."]}, "run_times": {"this_property": ["Our DFT code, r²SCAN single point with density of states (16 atoms, 6×6×6 k-mesh, 11×11×11 k-mesh for the density of states, spin-polarised): 1.8 min on 16 vCPUs (AMD EPYC)."]}}